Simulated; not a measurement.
{"formula": "LiBi2TaS6", "space_group": "R3", "property": "orbital make-up of the electronic states", "method": {"name": "r²SCAN, with Löwdin's projections of the states", "program": "our DFT code", "known_error": "In our tests on 61 crystals, our DFT code and VASP agreed within 0.05 eV on a centre and 1 point on a share nine times in ten, but another choice of orbitals often changes a share by 10 to 60% of itself, and typically moves a centre by 0.1 eV, or by 0.3 for an early metal's d and 0.7 for a metal's p."}, "notes": ["Our DFT code projects the states on free atoms' orbitals, made orthogonal by Löwdin's method, and our own script averages over energy, so counts and shares are approximate.", "A shell's centre is the mean energy of the middle 80% of its filled states, over all its element's atoms, and its marks are the means around their 10% and 90% points. Its count includes its share of the bonds, so a formally empty shell has one too.", "Energies are from the valence-band top, and states are counted down to −17 eV. A shell may have gaps between its marks, so its centre is a mean and needn't be a level. Weight in a distant band can pull a mark far out, and the centre too.", "The shares of the highest filled and the lowest empty state are means over any states that are degenerate with them. Those within 0.3 eV can differ, since a flatter band nearby can outweigh that state.", "The rest of the states lies in shells that aren't named, such as most elements' outer s, or in no orbital, as between the atoms. Most metals' empty p shells aren't projected on, so their neighbours' counts and shares take in part of that weight.", "These states are calculated without spin–orbit coupling, which would split Bi 6p and Ta 5d.", "The remaining notes are on the crystal's structure and ground state.", "Without spin–orbit coupling, the gap in r²SCAN of a compound of Pb, Bi or Po can be far wider than the real one, as it is in PbTe and Bi₂Te₃.", "With spin–orbit coupling a gap in r²SCAN is usually too narrow, so it needn't be nearer the real one than the gap without."], "structure": {"cell": {"a": 6.785, "c": 17.608}, "sites": [["Li", "3a", 0, 0, 0], ["Bi", "3a", 0, 0, 0.2165], ["Bi", "3a", 0, 0, 0.7127], ["Ta", "3a", 0, 0, 0.5104], ["S", "9b", 0.0309, 0.6333, 0.2738], ["S", "9b", 0.0687, 0.3388, 0.1106]], "relaxed_in": "r²SCAN", "starting_structure": "a calculated one from the Alexandria database"}, "values": {"filled_shells": {"Bi 6s": {"electrons_per_atom": 1.9, "centre_eV": -10.12, "lower_mark_eV": -13.6, "upper_mark_eV": -3.4}, "Bi 6p": {"electrons_per_atom": 2.1, "centre_eV": null, "lower_mark_eV": null, "upper_mark_eV": -1.6}, "Ta 5d": {"electrons_per_atom": 3.5, "centre_eV": null, "lower_mark_eV": null, "upper_mark_eV": -1.4}, "S 3p": {"electrons_per_atom": 4.7, "centre_eV": -2.41, "lower_mark_eV": -4.5, "upper_mark_eV": -0.7}}, "shares_within_0.3_eV_of_the_valence_band_top_percent": {"S 3p": 85, "Bi 6s": 7, "Ta 5d": 4, "Bi 6p": 2, "the rest": 2}, "shares_within_0.3_eV_of_the_conduction_band_bottom_percent": {"Ta 5d": 55, "Bi 6p": 22, "S 3p": 16, "the rest": 7}, "shares_of_the_highest_filled_state_percent": {"S 3p": 88, "Bi 6s": 6, "Ta 5d": 3, "Bi 6p": 1, "the rest": 1}, "shares_of_the_lowest_empty_state_percent": {"Ta 5d": 54, "Bi 6p": 23, "S 3p": 15, "the rest": 7}}, "ground_state": {"method": "r²SCAN", "program": "our DFT code", "energy_above_hull_meV_per_atom": 29, "magnetic_order": "none"}, "notes_on_the_results": {"notes": ["Part of Bi 6p lies far down, among the s bands, which pull its lower mark down to −12.2 eV, and can pull its centre too, which comes out at −4.49 eV, so neither is given as a value.", "Part of Ta 5d lies far down, among the s bands, which pull its lower mark down to −10.2 eV, and can pull its centre too, which comes out at −3.64 eV, so neither is given as a value."]}, "run_times": {"this_property": ["Our DFT code, r²SCAN single point with density of states (10 atoms, 5×5×5 k-mesh, 10×10×10 k-mesh for the density of states): 41 s on 16 vCPUs (Intel Xeon)."]}}